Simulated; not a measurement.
{"guest": "Cl", "face": "Ru(10-11)", "about": "Cl on the face and between the atoms under it. That bears on whether it gathers at the face of a growing film of Ru, or is buried in it. The face was cut from the crystal with a = 2.71, c = 4.28 Å.", "coverage": "1 Cl atom in the cell, or 1.5 on each nm²", "method": "Plane-wave PAW DFT in VASP 6.6.1, with its usual datasets at 450 eV. rev-vdW-DF2 made the structures, from the proposals of the learned potential PET-MAD. RPBE, BEEF-vdW and r²SCAN+rVV10 are single points on those, with all lengths scaled to each one's own lattice. The face is an ideal one, in a small cell with no other defect, and energies are electronic unless they say otherwise. The slab is Ru60, 10.5 Å thick with its lowest 20 atoms held, in a cell of 0.66 nm² by 24.1 Å. Its k-mesh is 3×3 for structures and 4×4 shifted for energies, which are extrapolated from a Gaussian smearing of 0.2 eV, and have a dipole correction. The slab's runs have no spin, and each state was tested for a magnet from one start in rev-vdW-DF2. Against rev-vdW-DF2's, lengths are +0.9% in RPBE, +0.8% in BEEF-vdW, -0.3% in r²SCAN+rVV10. A depth is measured from the surface that a ball of radius 4 Å traces as it rolls over the film's nuclei. An atom is on the face where that is negative, shallow down to 2.15 Å, and deep from there to 4.3 Å.", "search": "PET-MAD relaxed 133 starts of the atom, on the face and under it, and found 14 minima that leave the other atoms on their sites. DFT relaxed the lowest few of each zone, and also started in up to three shallow holes where PET-MAD has no minimum. A zone's state is the lowest that ended there. Any structure in which whole planes of the film had slid was set aside, even if lower, since these values are for the unfaulted film. PET-MAD then tried 96 bands between near minima, and 48 pushes of the atom. A top is the highest saddle that DFT converged on the lowest route that was found between two states, and was followed down on both sides. A route may begin at any site on the face whose depth is less than −0.8 Å, since moves along the face are taken to be easier. A lower state or route may exist, and a hop this near the face needn't have the bulk's barrier.", "known_errors": ["Our check against measurements, mostly quoted ones, had only lone atoms in pure metals, with no halogen and only two on a lattice site. It added the interstitials' zero-point energies. For the deepest H's energy against the enthalpy of solution in the bulk, in 14 cases (H), rev-vdW-DF2 was off by a mean 0.11 eV (24% of their mean size), and by 21% in the changes between them, which met our mark. The first figure is 42% in RPBE, 52% in BEEF-vdW and 23% in r²SCAN+rVV10. For the face's state against the deepest, beside the enthalpy of segregation, in 15 cases (C, S, Si and H), rev-vdW-DF2 was off by a mean 0.29 eV (23% of their mean size), and by 56% in the changes between them, which missed our mark. The first figure is 25% in RPBE, 25% in BEEF-vdW and 30% in r²SCAN+rVV10. Those on a lattice site were off by 0.70 eV (50%) and 0.75 eV (79%), against measurements that we had marked beforehand as weak.", "For the barriers against measured ones, most of which are of diffusion in the bulk and were set beside the inner hop's, in 15 cases (C, H, N and O), rev-vdW-DF2 was off by a mean 0.24 eV (18% of their mean size), and by 34% in the changes between them, which missed our mark. The first figure is 17% in RPBE, 19% in BEEF-vdW and 19% in r²SCAN+rVV10.", "In random samples, the differences between a case's states and tops moved by a mean 0.01 eV (1% of their mean size) and at most 0.10 eV, in 174 cases, with two more k-points each way in rev-vdW-DF2. Lone atoms' formation energies then moved by a mean 0.01 eV (1% of their mean size) and at most 0.14 eV, in 171 cases. The Bader charges' grid wasn't tested.", "Our DFT code, a second code with its own datasets, differed on the energies between states and tops by a mean 0.02 eV (1% of their mean size) and at most 0.14 eV, in 122 cases, and in r²SCAN+rVV10 by a mean 0.02 eV (1% of their mean size) and at most 0.15 eV, in 122 cases. It didn't repeat the formation energies.", "On lattice sites, a larger slab moved those differences in rev-vdW-DF2 by a mean 0.11 eV (13% of their mean size) and at most 0.53 eV, in 18 cases, and the formation energies by a mean 0.09 eV (5% of their mean size) and at most 0.59 eV, in 20 cases.", "Between the atoms, a larger slab moved those differences in rev-vdW-DF2 by a mean 0.08 eV (4% of their mean size) and at most 0.37 eV, in 9 cases, and the formation energies by a mean 0.05 eV (4% of their mean size) and at most 0.20 eV, in 9 cases.", "With three times the starts, on the same potential, 1 of 119 states and 1 of 15 tops were new or over 0.05 eV lower."], "states": {"on the face": {"formation_energy_eV": {"from": "HCl less ½ H2, in the gas", "rev-vdW-DF2": -1.87, "RPBE": -1.33, "BEEF-vdW": -1.61, "r²SCAN+rVV10": -1.99, "range": "0.66 eV, 39% of their mean size", "signs": "agree"}, "in_rev-vdW-DF2": {"depth_Å": -2.18, "height_over_the_clean_face's_outermost_atoms_Å": 1.79, "nearest_neighbours_Å": {"Ru": [2.43, 2.45, 2.45]}, "bader_charge_e": -0.42, "largest_move_of_a_film_atom_Å": 0.06, "strain_energy_of_the_film_without_its_guests_on_the_structures_mesh_eV": 0.06, "wavenumbers_cm-1": "121 136 255", "it_and_its_neighbours_Å": "Cl 0.00 0.00 1.79; Ru -0.76 -1.05 -0.27; Ru 1.70 -0.03 0.02; Ru -0.57 1.60 0.02"}}, "shallow": "No minimum was found that leaves the other atoms on their sites. DFT's starts there ended 3 on the face.", "deep": {"formation_energy_eV": {"from": "HCl less ½ H2, in the gas", "rev-vdW-DF2": 6.97, "RPBE": 7.39, "BEEF-vdW": 7.09, "r²SCAN+rVV10": 7.17, "range": "0.42 eV, 6% of their mean size", "signs": "agree"}, "energy_over_that_on_the_face_eV": {"rev-vdW-DF2": 8.83, "RPBE": 8.72, "BEEF-vdW": 8.69, "r²SCAN+rVV10": 9.16, "range": "0.47 eV, 5% of their mean size", "signs": "agree"}, "in_rev-vdW-DF2": {"depth_Å": 2.88, "height_over_the_clean_face's_outermost_atoms_Å": -3.05, "nearest_neighbours_Å": {"Ru": [2.17, 2.17, 2.18, 2.18, 2.18, 2.19]}, "bader_charge_e": -0.56, "largest_move_of_a_film_atom_Å": 0.4, "strain_energy_of_the_film_without_its_guests_on_the_structures_mesh_eV": 3.37, "wavenumbers_cm-1": "347 419 441", "it_and_its_neighbours_Å": "Cl 0.00 0.00 -3.05; Ru -1.57 0.47 -4.47; Ru 0.94 -1.34 -4.47; Ru -1.10 -1.53 -1.96; Ru -0.88 1.42 -1.65; Ru 1.63 -0.38 -1.66; Ru 1.12 1.55 -4.12"}}}, "barriers": {"from the face to the deep state": "Unknown, which doesn't show that it's high. The search hadn't ended after 105 DFT calculations."}, "doubts": ["Some of these results are doubtful; see the notes after them."], "notes_on_the_results": {"doubts": ["The deep state isn't the lowest that was found. A structure with one of the film's atoms moved by over 1.5 Å lies 1.82 eV lower, in rev-vdW-DF2 on the structures' mesh, and such structures weren't sought for themselves."]}, "run_times": ["rev-vdW-DF2 single points on a crystal at several volumes in VASP (2 atoms): 370 s on 16 vCPUs (AMD EPYC).", "RPBE single points on a crystal at several volumes in VASP (2 atoms): 45 s on 16 vCPUs (AMD EPYC).", "BEEF-vdW single points on a crystal at several volumes in VASP (2 atoms): 384 s on 16 vCPUs (AMD EPYC).", "r²SCAN+rVV10 single points on a crystal at several volumes in VASP (2 atoms): 132 s on 16 vCPUs (AMD EPYC).", "a search with the learned potential PET-MAD, 4 runs (60 to 61 atoms): 31 to 5,744 s each on 16 vCPUs (AMD EPYC, Intel Xeon).", "rev-vdW-DF2 relaxation of a slab in VASP, with the learned potential PET-MAD choosing the steps, 14 runs (60 to 61 atoms): 880 to 6,870 s each on 16 vCPUs (AMD EPYC, Intel Xeon).", "rev-vdW-DF2 single point on a slab in VASP, with Bader's charges by critic2, 4 runs (60 to 61 atoms): 708 to 1,082 s each on 16 vCPUs (AMD EPYC, Intel Xeon).", "RPBE, BEEF-vdW and r²SCAN+rVV10 single points on a slab in VASP, 3 runs (60 to 61 atoms): 4,244 to 6,340 s each on 16 vCPUs (AMD EPYC, Intel Xeon).", "rev-vdW-DF2 test for spin in VASP (60 atoms): 2,128 s on 16 vCPUs (Intel Xeon).", "rev-vdW-DF2 test for spin, force constants of a guest, and single point without it in VASP, 2 runs (61 atoms): 5,083 to 5,720 s each on 16 vCPUs (AMD EPYC, Intel Xeon).", "rev-vdW-DF2 search for a saddle in VASP, with the learned potential PET-MAD choosing the steps, 2 runs (61 atoms): 3,744 to 4,472 s each on 16 vCPUs (Intel Xeon).", "rev-vdW-DF2 relaxations from a saddle's two sides in VASP, with the learned potential PET-MAD choosing the steps (61 atoms): 25,040 s on 16 vCPUs (AMD EPYC).", "rev-vdW-DF2 band between two minima in VASP, with the learned potential PET-MAD choosing the steps (61 atoms): 28,976 s on 32 vCPUs (AMD EPYC).", "rev-vdW-DF2 relaxation of a molecule, and its single points in four functionals, in VASP, 2 runs (2 atoms): 132 to 182 s each on 16 vCPUs (AMD EPYC)."]}